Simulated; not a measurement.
{"reaction": "Cr(CO)5(CNMe) → Cr(CO)5 + CNMe", "what": "Loss of CNMe from pentacarbonyl(methyl isocyanide)chromium as a neutral molecule, in the gas", "ligands": {"CO": "carbonyl", "CNMe": "methyl isocyanide"}, "about": "Each species is calculated as one uncharged molecule in vacuum, in its lowest form found, whatever its form in a real solid, liquid or vapour. Molecules are chosen to fill series, and some have never been made.", "series": ["Loss of CNMe from M(CO)5(CNMe) as a neutral molecule, in the gas", "Loss of L from Cr(CO)5L as a neutral molecule, in the gas"], "method": {"program": "The DFT code, in Gaussian basis sets, with all electrons and scalar relativity (X2C).", "structures": "Shapes, conformers and spins were searched with the learned potential OrbMol-v2. The lowest few of each spin were then relaxed in PBE0-D3(BJ), which also gave the harmonic vibrations. That used x2c-TZVPPall on C and H, and the energies' basis on other atoms.", "energies": "Single points on those structures, each with a search for lower electronic states, in x2c-TZVPPall (quadruple zeta from K on) with added diffuse functions, and with no counterpoise correction. Open shells are unrestricted, and so is a singlet where that lowers it. Each species has the spin that is lowest in ωB97M-V, which is the main method. ωB97M(2) is a double hybrid. Its second-order term can fail badly for a partly filled d shell, above all in the first row.", "CCSD(T)": "On restricted Hartree–Fock orbitals, in x2c-TZVPPall, plus MP2's change on going to x2c-QZVPPall with added diffuse functions. Hf to Hg instead have cc-pwCVTZ-PP and cc-pwCVQZ-PP, with core potentials. The valence is correlated, with any shells just under it, and the rest is frozen. It isn't extrapolated to a complete basis.", "thermal_terms": "An ideal gas at 1 bar, of rigid rotors with PBE0-D3(BJ)'s unscaled harmonic vibrations. The entropy of modes under about 100 cm⁻¹ is damped by Grimme's formula. Only one conformer counts, so entropies and free energies of floppy molecules are rough. All the methods share these terms, and the spin–orbit shift.", "charges_and_bond_orders": "Intrinsic charges and spin populations come from the DFT code's own form of intrinsic atomic orbitals, and bond orders are Wiberg–Mayer indices in similar orbitals.", "spin_orbit_coupling": "Only degenerate radicals' first-order lowering is counted, from their PBE0 orbitals, or for a free atom from the DFT code's built-in PBE atom."}, "check_against_measurements": "On 25 measured binding enthalpies of neutral ligands (mostly CO on transition metals, and amines and ethers on group 13), ωB97M-V is off by a mean of 13 kJ/mol (12%), and misses the marks that were set beforehand. Its changes between like molecules are 52% off, and 23 of the 27 clear ones have the right sign. The other methods' mean errors are PBE0-D3(BJ) 14% (a miss), r²SCAN-D4 17% (a miss), ωB97M(2) 27% (a miss), CCSD(T) 9.9% on 18. CCSD(T)'s leaves out 2 cases with a free Cu atom or opposed spins, withheld by a rule made after this check showed that such values can be far off.", "check_of_the_search": "Of 139 random reactions that were searched again, with 2.5 times the effort and other random starts, 0 of 263 species and 2 of 32 saddles came out over 4 kJ/mol lower. The largest fall in a barrier was 41 kJ/mol (13%). The reaction enthalpies moved by a mean of 0.1 kJ/mol (0.04%). That leaves out 1 whose repeat hadn't ended.", "doubts": ["Some of these results are doubtful; see the notes after them."], "products_less_reactants": {"enthalpy_at_298_K_kJ_per_mol": {"ωB97M-V": 175.6, "PBE0-D3(BJ)": 198.2, "r²SCAN-D4": 199.0, "ωB97M(2)": 207.7, "CCSD(T)": 197.2}, "agreement": "The 5 values agree on its sign. They span 32 kJ/mol, or 18% of ωB97M-V's.", "its_parts_kJ_per_mol": {"ωB97M-V electronic energy": 183.6, "spin–orbit shift": 0.0, "PBE0-D3(BJ) zero-point energy": -8.3, "heating to 298 K": 0.2}, "PBE0-D3(BJ)_entropy_at_298_K_J_per_mol_K": 151, "ωB97M-V_Gibbs_energy_at_1_bar_kJ_per_mol": {"298 K": 131, "500 K": 97, "700 K": 64}, "D3(BJ)_dispersion's_part_of_PBE0's_value_kJ_per_mol": 13.4}, "the_broken_bond_in_PBE0-D3(BJ)": {"ligand": "CNMe", "distances_Å": {"Cr–C": 1.949}, "bond_order": 0.62, "relaxed_force_constant_N_per_m": 203, "ligand's_intrinsic_charge_e": 0.08, "ligand's_Bader_charge_e": -0.04, "electronic_energy_to_part_the_unrelaxed_fragments_kJ_per_mol": 210, "their_relaxation_afterwards_kJ_per_mol": {"the rest": -4, "the ligand": 0}}, "ceilings_on_the_rate": {"method": "A rough ceiling, as no path was searched: the equilibrium constant, times the rate at which the two products would rejoin if every collision of hard spheres 5 Å across did so, and at most kT/h. A barrier to rejoining, a change of spin or the need to line up makes the real rate lower, perhaps by powers of ten. It's the forward rate alone, in the high-pressure limit, so a small molecule at a reactor's pressure can be far slower, and a surface far faster. The rates aren't checked against measurements, and an error of 10 kJ/mol changes one 8-fold at 300 °C. The methods share their entropies, whose error can be tenfold too, and isn't in the spread.", "200 °C": {"log10_of_the_rate_per_s": {"ωB97M-V": -1.4, "PBE0-D3(BJ)": -3.9, "r²SCAN-D4": -4.0, "ωB97M(2)": -5.0, "CCSD(T)": -3.8}, "spread_across_methods_in_powers_of_ten": 3.6, "in_ωB97M-V": {"set_by": "the products' parting", "ΔH_kJ_per_mol": 174, "log10_of_the_prefactor_of_exp(−ΔH/RT)_per_s": 17.8}}, "300 °C": {"log10_of_the_rate_per_s": {"ωB97M-V": 2.0, "PBE0-D3(BJ)": 0.0, "r²SCAN-D4": -0.1, "ωB97M(2)": -0.9, "CCSD(T)": 0.0}, "spread_across_methods_in_powers_of_ten": 2.9, "in_ωB97M-V": {"set_by": "the products' parting", "ΔH_kJ_per_mol": 172, "log10_of_the_prefactor_of_exp(−ΔH/RT)_per_s": 17.7}}, "400 °C": {"log10_of_the_rate_per_s": {"ωB97M-V": 4.4, "PBE0-D3(BJ)": 2.7, "r²SCAN-D4": 2.6, "ωB97M(2)": 1.9, "CCSD(T)": 2.7}, "spread_across_methods_in_powers_of_ten": 2.5, "in_ωB97M-V": {"set_by": "the products' parting", "ΔH_kJ_per_mol": 171, "log10_of_the_prefactor_of_exp(−ΔH/RT)_per_s": 17.7}}}, "species": [{"species": "Cr(CO)5(CNMe)", "name": "pentacarbonyl(methyl isocyanide)chromium", "formula": "C7H3CrNO5", "spin": "singlet", "spins_tried": ["singlet", "triplet", "quintet"], "starts_relaxed": {"by the learned potential": 42, "by DFT, until clearly higher": 3}, "in_PBE0-D3(BJ)": {"bonds_to_the_centre": [{"ligand": "CO", "count": 4, "distances_Å": {"Cr–C": 1.884}, "bond_order": 0.78, "relaxed_force_constant_N_per_m": 246, "ligand's_intrinsic_charge_e": -0.08}, {"ligand": "CO", "count": 1, "distances_Å": {"Cr–C": 1.87}, "bond_order": 0.83, "relaxed_force_constant_N_per_m": 264, "ligand's_intrinsic_charge_e": -0.09}, {"ligand": "CNMe", "count": 1, "distances_Å": {"Cr–C": 1.949}, "bond_order": 0.62, "relaxed_force_constant_N_per_m": 203, "ligand's_intrinsic_charge_e": 0.08}], "angles_degrees": {"C–Cr–C": [90, 179, 180]}, "centre's_charge_e": {"intrinsic": 0.33, "Bader": 1.18}, "dipole_moment_D": 5.87, "highest_filled_level_eV": -6.58, "orbital_gap_eV": 5.77, "zero_point_energy_kJ_per_mol": 239.7, "entropy_at_298_K_J_per_mol_K": 525, "strongest_harmonic_infrared_bands_[cm⁻¹,km/mol]": [[715, 389], [724, 217], [2076, 5108], [2168, 479], [2289, 664]], "atoms_Å": "Cr 0.000 0.000 0.000; C -1.714 -0.214 0.753; O -2.750 -0.344 1.209; C -0.761 0.600 -1.599; O -1.226 0.966 -2.576; C -0.052 -1.777 -0.624; O -0.084 -2.852 -1.002; C 1.726 0.205 -0.728; O 2.770 0.328 -1.168; C 0.064 1.767 0.650; O 0.104 2.836 1.043; C 0.794 -0.625 1.667; N 1.267 -0.999 2.661; C 1.840 -1.450 3.863; H 2.892 -1.165 3.904; H 1.318 -1.007 4.712; H 1.764 -2.536 3.926"}}, {"species": "Cr(CO)5", "name": "pentacarbonylchromium", "formula": "C5CrO5", "spin": "singlet", "spins_tried": ["singlet", "triplet", "quintet"], "starts_relaxed": {"by the learned potential": 40, "by DFT, until clearly higher": 3}, "in_PBE0-D3(BJ)": {"bonds_to_the_centre": [{"ligand": "CO", "count": 4, "distances_Å": {"Cr–C": 1.893}, "bond_order": 0.79, "relaxed_force_constant_N_per_m": 225, "ligand's_intrinsic_charge_e": -0.07}, {"ligand": "CO", "count": 1, "distances_Å": {"Cr–C": 1.82}, "bond_order": 1.06, "relaxed_force_constant_N_per_m": 303, "ligand's_intrinsic_charge_e": -0.09}], "angles_degrees": {"C–Cr–C": [90, 179]}, "centre's_charge_e": {"intrinsic": 0.38, "Bader": 1.15}, "dipole_moment_D": 2.3, "highest_filled_level_eV": -7.08, "orbital_gap_eV": 3.7, "zero_point_energy_kJ_per_mol": 112.5, "entropy_at_298_K_J_per_mol_K": 430, "strongest_harmonic_infrared_bands_[cm⁻¹,km/mol]": [[463, 109], [682, 174], [701, 89], [2059, 860], [2081, 4323]], "atoms_Å": "Cr 0.000 0.000 0.000; C 1.654 0.601 -0.699; O 2.616 0.977 -1.177; C -0.803 0.420 -1.579; O -1.307 0.685 -2.572; C -1.668 -0.594 0.671; O -2.698 -0.934 1.015; C -0.367 1.746 0.633; O -0.617 2.809 0.955; C 0.353 -1.739 -0.661; O 0.535 -2.766 -1.116"}}, {"species": "CNMe", "name": "methyl isocyanide", "formula": "C2H3N", "smiles": "[C-]#[N+]C", "spin": "singlet"}], "notes_on_the_results": {"doubts": ["The DFT code warned of Cr(CO)5(CNMe) in CCSD(T) (failed full ci check), so that method's value is less sure."]}, "run_times": ["search over shapes, conformers and spins, with the learned potential OrbMol-v2, 3 runs (6 to 17 atoms): 15 to 100 s each on 4 vCPUs (AMD EPYC, Intel Xeon).", "PBE0-D3(BJ) relaxations and vibrations, in the DFT code, 2 runs (11 to 17 atoms): 739 to 1,932 s each on 8 vCPUs (AMD EPYC).", "single points in four functionals, with PBE0's charges and bond orders, in the DFT code, 2 runs (11 to 17 atoms): 267 to 358 s each on 8 vCPUs (AMD EPYC).", "PBE0-D3(BJ) relaxations and vibrations, in the DFT code (6 atoms): 20 s on 4 vCPUs (AMD EPYC).", "single points in four functionals, with PBE0's charges and bond orders, in the DFT code (6 atoms): 32 s on 4 vCPUs (AMD EPYC).", "CCSD(T) in a triple-zeta basis, and MP2 in a quadruple-zeta one, in the DFT code (17 atoms): 34 s on one H200.", "CCSD(T) in a triple-zeta basis, and MP2 in a quadruple-zeta one, in the DFT code (11 atoms): 528 s on 16 vCPUs (AMD EPYC).", "CCSD(T) in a triple-zeta basis, and MP2 in a quadruple-zeta one, in the DFT code (6 atoms): 10 s on 4 vCPUs (AMD EPYC).", "PBE0-D3(BJ) single points of the two unrelaxed fragments, in the DFT code (11 atoms): 42 s on 8 vCPUs (AMD EPYC)."]}